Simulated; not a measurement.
{"formula": "RbLiCuBr4", "space_group": "P-1", "property": "band gap", "method": {"name": "HSE06, without phonons or spin–orbit coupling", "program": "dft", "known_error": "In our tests on 44 magnetic insulators of 3d metals, HSE06 missed the measured gap, mostly an edge of absorption, by 0.7 eV on average, and was usually too wide."}, "notes": ["Whether the gap is direct is judged in the zone of the magnetic cell, which is twice as large as the crystal's primitive cell and folds its bands.", "The remaining notes are on the crystal's structure and ground state.", "r²SCAN+rVV10 can choose the wrong magnetic order, or give one to a crystal that really has none."], "values": {"band_gap_eV": 2.0, "gap_type": "indirect, but nearly direct", "least_direct_gap_eV": 2.03, "sizes_of_the_largest_moments_within_atomic_spheres_μB": {"Cu": 0.58}}, "structure": {"cell": {"a": 6.55, "b": 7.566, "c": 8.819, "alpha": 105.3, "beta": 104.52, "gamma": 95.61}, "sites": [["Rb", "2i", 0.2024, 0.1805, 0.3637], ["Li", "2i", 0.199, 0.361, 0.864], ["Cu", "2i", 0.3439, 0.6911, 0.2159], ["Br", "2i", 0.0813, 0.7775, 0.0236], ["Br", "2i", 0.1277, 0.6392, 0.3859], ["Br", "2i", 0.3585, 0.0722, 0.7377], ["Br", "2i", 0.4818, 0.5705, 0.8001]], "relaxed_in": "r²SCAN+rVV10", "starting_structure": "a calculated one from the Alexandria database"}, "ground_state": {"method": "r²SCAN+rVV10", "program": "dft", "energy_above_hull_meV_per_atom": 50, "band_gap_eV": 0.67, "magnetic_order": "antiferromagnetic"}, "notes_on_the_results": {"notes": ["The remaining notes are on the crystal's structure and ground state.", "The crystal's relaxation began in space group P2_1/m with 14 atoms in the primitive cell, and didn't keep that symmetry."]}, "run_times": {"this_property": ["HSE06 single point with band energies (28 atoms, 12 k-points, bands at 6 k-points, spin-polarised): 1.7 min on 32 vCPUs (Intel Xeon).", "PBEsol+U single point (28 atoms, 4 k-points, spin-polarised): 15 s on 4 vCPUs (Intel Xeon).", "PBEsol+U single point (28 atoms, 4 k-points, spin-polarised): 8 s on 16 vCPUs (Intel Xeon).", "PBEsol+U search for the lowest filling of the orbitals (28 atoms, 4 k-points, spin-polarised, light settings): 28 s on 4 vCPUs (Intel Xeon).", "HSE06 single point with band energies (28 atoms, 12 k-points, bands at 6 k-points, spin-polarised): 34 min on 32 vCPUs (Intel Xeon).", "Together these used 19 vCPU-hours."]}}